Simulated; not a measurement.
{"formula": "Mn6Co5Rh", "space_group": "Immm", "property": "electric field gradients and quadrupole couplings", "method": {"name": "r²SCAN", "program": "dft", "known_error": "In our tests on 74 crystals, none a known magnet or with a U, 83 quadrupole couplings lay typically 10% from the measured ones, but small ones can be far off, and in four salts with nearly degenerate d orbitals Fe's Mössbauer splittings were mostly 1.6 to 3 times too large."}, "notes": ["The gradients are for atoms at rest. Vzz is the tensor's principal value of largest size. A coupling is the size of eQVzz/h, for the isotope's tabulated quadrupole moment Q (Stone, IAEA, INDC(NDS)-0833, 2021). A site's number counts its element's sites in the structure's order.", "The gradients are those of the magnetic state, whose order, uneven filling of the orbitals or slight distortion can give a site a gradient or an asymmetry that the structure's symmetry forbids. Where it makes a site's atoms differ, the largest is given. An NQR line leaves out the hyperfine field of that order, which would split it.", "The remaining notes are on the crystal's structure and ground state.", "r²SCAN puts the magnetic metals Cr, Fe and Co too low in energy beside many of their compounds, so one that has been made can seem unstable, most of all where that element is among its competing phases.", "r²SCAN can give a metal moments that are too large, or that the real one lacks, and can choose the wrong order.", "r²SCAN's large moments on Mn made several metals' volumes over 5% too large in our tests."], "caution": "Some of these results are doubtful; see the notes after them.", "values": {"sites": {"Mn1": {"Vzz_1e21_V_per_m2": -0.27, "asymmetry": 0.62, "isotope": "55Mn", "quadrupole_coupling_size_MHz": 2.14, "highest_NQR_line_MHz": 0.602}, "Mn2": {"Vzz_1e21_V_per_m2": 0.13, "asymmetry": 0.72, "isotope": "55Mn", "quadrupole_coupling_size_MHz": 1.04, "highest_NQR_line_MHz": 0.288}, "Co1": {"Vzz_1e21_V_per_m2": 0.87, "asymmetry": 0.08, "Vzz_axis": "along b", "isotope": "59Co", "quadrupole_coupling_size_MHz": 8.84, "highest_NQR_line_MHz": 1.89}, "Co2": {"Vzz_1e21_V_per_m2": 0.29, "asymmetry": 0.67, "Vzz_axis": "along c", "isotope": "59Co", "quadrupole_coupling_size_MHz": 2.95, "highest_NQR_line_MHz": 0.603}, "Co3": {"Vzz_1e21_V_per_m2": -0.26, "asymmetry": 0.19, "Vzz_axis": "along b", "isotope": "59Co", "quadrupole_coupling_size_MHz": 2.64, "highest_NQR_line_MHz": 0.564}, "Rh": {"Vzz_1e21_V_per_m2": 1.13, "asymmetry": 0.53}}}, "structure": {"cell": {"a": 4.068, "b": 5.757, "c": 12.2}, "sites": [["Mn", "4g", 0, 0.2401, 0], ["Mn", "8l", 0, 0.2547, 0.3298], ["Co", "2b", 0, 0.5, 0.5], ["Co", "4i", 0, 0, 0.1672], ["Co", "4j", 0.5, 0, 0.3342], ["Rh", "2c", 0.5, 0.5, 0]], "relaxed_in": "r²SCAN", "starting_structure": "a calculated one from the Alexandria database"}, "ground_state": {"method": "r²SCAN", "program": "dft", "energy_above_hull_meV_per_atom": 76, "magnetic_order": "ferromagnetic"}, "notes_on_the_results": {"notes": ["By Löwdin's projections, Co1's d orbitals hold 7.88 electrons, and dxy + dx²−y² − (dxz + dyz)/2 − dz² is −0.01, with z along the axis of Vzz; Co2's d orbitals hold 7.87 electrons, and dxy + dx²−y² − (dxz + dyz)/2 − dz² is +0.01, with z along the axis of Vzz; Co3's d orbitals hold 7.87 electrons, and dxy + dx²−y² − (dxz + dyz)/2 − dz² is 0.00, with z along the axis of Vzz. These counts move charge from anions to cations, so they compare only between sites with like neighbours, and to about 0.03 electron. A positive imbalance makes Vzz more positive, but uneven p orbitals, which aren't counted, often outweigh it.", "At Mn1, Mn2 and Rh, a coarser mesh of k-points may change the gradient by up to a quarter, or by 0.04 × 10²¹ V/m² where it is small."]}, "run_times": {"this_property": ["r²SCAN single point with electric field gradients, 2 runs (12 atoms, spin-polarised): 43 s (576 k-points) and 2.1 min (1,296 k-points) on 16 vCPUs (Intel Xeon).", "r²SCAN single point (12 atoms, 576 k-points, spin-polarised): 37 s on 16 vCPUs (AMD EPYC).", "Together these used 55 vCPU-minutes."]}}